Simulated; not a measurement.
{"formula": "CrRuO4", "space_group": "Cmmm", "property": "optical response and colour of a metal", "method": {"name": "r²SCAN+U (U = 1 eV on Cr)", "program": "dft", "known_error": "In our tests on 21 metals, its reflectance near 633 nm missed the measured one by 4 percentage points in the median, but by 19 to 28 in copper, TiN and AuAl₂, and in an earlier test by 38 in VN."}, "notes": ["The spectrum is that of independent particles, without local fields or spin–orbit coupling. The free electrons' damping isn't calculated, but taken as 0.1 eV. The transitions between bands are smeared by 0.1 eV, and their lifetimes, which would smooth peaks and dips, are left out.", "A reflectance is a flat surface's at normal incidence, and the colour is that of its mirror reflection in daylight. They and ε are means over polarisations. The film is free-standing and has that mean ε, and the sunlight is AM1.5G. The sphere is far smaller than the wavelength, and a value for a range is a mean over photon energy. The dip is the lowest clear local minimum from 390 to 750 nm, and its place is only rough.", "These are the figures of the magnetic order that is given, and can change much with that order. The plasma energy and colour can be far off if the moments are false.", "The lowest plasmon is taken as the first energy at which ε₁ rises through zero with an ε₂ under 2, or under 5 if that zero is sharp. The strongest peak of energy loss can lie far higher. Over 8 eV ε₁ often grazes zero, so the plasmon can be many eV wide, and another zero could have counted. Its energy hasn't been tested against measurement.", "The remaining notes are on the crystal's structure and ground state.", "r²SCAN+U can choose the wrong magnetic order, or give one to a crystal that really has none."], "caution": "The crystal's structure or ground state is in some doubt; see the notes after the results.", "values": {"unscreened_plasma_energy_of_free_electrons_eV": 2.61, "least_unscreened_plasma_energy_over_polarisations_eV": 2.36, "polarisation_of_plasmon_and_onset": "along c", "lowest_plasmon_eV": 11.39, "interband_onset_eV": null, "reflectance_percent": {"450 nm": 21, "550 nm": 24, "633 nm": 25, "650 nm": 27}, "permittivity_at_633_nm": {"ε1": 2.8, "ε2": 5.0}, "dip_in_reflectance": {"wavelength_nm": 480, "reflectance_percent": 20}, "interband_ε2": {"0.5 eV": 6.8, "0.75 eV": 6.1, "1 eV": 7.7, "1.25 eV": 6.2, "1.5 eV": 9.8, "2 eV": 4.7, "3 eV": 3.7, "5 eV": 4.4}, "colour_CIELAB": {"L*": 56, "a*": 2, "b*": 5, "C*": 5}, "sunlight_absorbed_by_an_opaque_piece_percent": 69, "daylight_through_a_10_nm_film_percent": 62, "width_of_hyperbolic_range_eV": 0.0, "absorption_of_a_small_sphere_in_water_um2_per_um3": {"400 to 700 nm": 14, "700 to 1350 nm": 10}, "mean_interband_ε2_from_800_to_2500_nm": 7.1}, "structure": {"cell": {"a": 6.368, "b": 6.486, "c": 2.945}, "sites": [["Cr", "2a", 0, 0, 0], ["Ru", "2c", 0.5, 0, 0.5], ["O", "4h", 0.1955, 0, 0.5], ["O", "4i", 0, 0.2987, 0]], "relaxed_in": "r²SCAN+U (U = 1 eV on Cr)", "starting_structure": "a calculated one from the Open Quantum Materials Database"}, "ground_state": {"method": "r²SCAN+U", "program": "dft", "energy_above_hull_meV_per_atom": 7, "magnetic_order": "ferrimagnetic"}, "notes_on_the_results": {"notes": ["The free electrons' plasma energy is 2.61 eV (2.6 along a, 2.4 along b and 2.8 along c). The plasmon is given for light polarised along c, where the crystal conducts best. That polarisation's ε₁ first rises through zero at 1.03 eV, but with an ε₂ of 4.9 that is too damped to count as a plasmon. With such a loss a zero counts only if its width is under a fifth of its energy, and this one's width is 0.60 eV. The lowest zero that is sharp, or has little loss, is the plasmon at 11.39 eV.", "Up to 8 eV, the mean ε₂ of the transitions between bands has local peaks of 9.9 at 1.5 eV, 6.5 at 4.0 eV and 9.7 at 6.9 eV. For light polarised along c, the ε₂ of the transitions between bands is already over 1 at 0.3 eV, the lowest energy that is looked at, so no onset is given. A clear window, in which it stays under 1 just above the plasmon, is looked for only where the plasmon lies under 5 eV.", "At 633 nm, by axis, ε is 0.29 + 6.8i along a, 4.0 + 3.0i along b and 4.2 + 5.1i along c. Depending on the polarisation, it reflects 35% along a, 17% along b and 24% along c, a contrast of 18 points.", "Between 0.5 and 5 eV, a small sphere of it in water absorbs with its most prominent peak at 4.33 eV, where its cross-section for each volume is 34 μm² per μm³ and ε is 1.4 + 5.1i for the polarisation that absorbs most. The sphere's plasmon needs ε₁ near −3.5 and a small ε₂.", "From 0.61 eV to 1.02 eV, ε₁ is negative for one polarisation and positive for another, and that is the widest of several such stretches. But to count as hyperbolic it has to be larger in size than ε₂ in both, and no such range is 0.05 eV wide. Within that stretch it comes nearest at 0.72 eV, where ε is 8.6 + 8.7i along a, −5.7 + 6.6i along b and −11 + 6.7i along c.", "The remaining notes are on the crystal's structure and ground state.", "The crystal comes out as a metal with its U, which suits insulators: a U favours moments, and an order of charges or orbitals that would open a gap can be missed.", "The ground state leaves out spin–orbit coupling, which is strong on Ru, and can change or remove the moments, and with them the order and any gap."]}, "run_times": {"this_property": ["r²SCAN+U single point with independent-particle optics (6 atoms, 1,440 k-points, 360-point k-mesh for the optics, 61 bands, k·p interpolation between the k-points, spin-polarised): 76 s on 4 vCPUs (AMD EPYC)."]}}